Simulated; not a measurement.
{"formula": "Ba3SbP", "space_group": "Cmmm", "property": "Mössbauer parameters", "of": {"nucleus": "121Sb"}, "method": {"name": "r²SCAN+rVV10", "program": "dft", "known_error": "In our tests its isomer shifts missed 16 measured ones by 0.5 mm/s on average, and its quadrupole couplings missed 83 measured ones of various elements, three of them Sb's, by 10% in the median."}, "notes": ["The parameters are for atoms at rest. Velocities are for the γ ray of 37.13 keV. The coupling is eQVzz, for the ground level's tabulated quadrupole moment Q of −543 mb (Stone, IAEA, INDC(NDS)-0833, 2021). A site's number counts its element's sites in the structure's order.", "The isomer shift is against InSb, from the density at the nucleus by a straight line that is fitted to the measured shifts of 16 sites. In our tests that line put InSb itself at +0.47 mm/s, and not at zero. How well it ranks similar crystals hasn't been tested.", "Spin–orbit coupling is left out, which can move the gradients at and beside Sb. In our tests it moved some heavy elements' by next to nothing, and Bi's in Bi₂Se₃ by over half.", "Where the asymmetry is near 1, the signs and Vzz's axis say little."], "caution": "The crystal's structure or ground state is in some doubt; see the notes after the results.", "structure": {"cell": {"a": 10.999, "b": 16.091, "c": 4.676}, "sites": [["Ba", "4i", 0, 0.3442, 0], ["Ba", "8q", 0.1899, 0.1176, 0.5], ["Sb", "2a", 0, 0, 0], ["Sb", "2c", 0.5, 0, 0.5], ["P", "4e", 0.25, 0.25, 0]], "relaxed_in": "r²SCAN+rVV10", "starting_structure": "a calculated one from the Alexandria database"}, "values": {"sites": {"Sb1": {"isomer_shift_mm_per_s": 1.05, "quadrupole_coupling_mm_per_s": 1.37, "Vzz_1e21_V_per_m2": -3.13, "asymmetry": 0.85, "Vzz_axis": "along c"}, "Sb2": {"isomer_shift_mm_per_s": 1.14, "quadrupole_coupling_mm_per_s": 7.12, "Vzz_1e21_V_per_m2": -16.2, "asymmetry": 0.68, "Vzz_axis": "along c"}}, "mean_isomer_shift_mm_per_s": 1.09}, "ground_state": {"method": "r²SCAN+rVV10", "program": "dft", "energy_above_hull_meV_per_atom": 86, "magnetic_order": "none"}, "notes_on_the_results": {"notes": ["By Löwdin's projections, Sb1's valence shell holds 1.56 s and 3.99 p electrons, of which the p orbital along the axis of Vzz holds 1.31 electrons, and the two across it 1.34 each on average; Sb2's valence shell holds 1.53 s and 4.00 p electrons, of which the p orbital along the axis of Vzz holds 1.41 electrons, and the two across it 1.30 each on average. These counts move charge from anions to cations, so they compare only between sites with like neighbours, and to about 0.03 electron. In our tests an imbalance of under 0.2 electron followed the gradient poorly. In a few test crystals an s electron was worth about −19 mm/s of shift, and a p electron +1.", "The remaining notes are on the crystal's structure and ground state.", "Another structure of this formula, one from Alexandria in space group P2_1/c, lies 56 meV per atom below the crystal.", "In r²SCAN+rVV10, a gap as narrow as this crystal's is often half the real one, or less."]}, "run_times": {"this_property": ["r²SCAN+rVV10 single point with electric field gradients, 2 runs (10 atoms): 20 s (432 k-points) and 31 s (1,008 k-points) on 16 vCPUs (AMD EPYC).", "r²SCAN+rVV10 single point (10 atoms, 210 k-points): 15 s on 16 vCPUs (AMD EPYC).", "Together these used 18 vCPU-minutes."]}}